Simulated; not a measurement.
{"formula": "Co3InN", "space_group": "Pm-3m", "property": "electric field gradients and quadrupole couplings", "method": {"name": "r²SCAN", "program": "dft", "known_error": "In our tests on 74 crystals, none a known magnet or with a U, 83 quadrupole couplings lay typically 10% from the measured ones, but small ones can be far off, and in four salts with nearly degenerate d orbitals Fe's Mössbauer splittings were mostly 1.6 to 3 times too large."}, "notes": ["The gradients are for atoms at rest. Vzz is the tensor's principal value of largest size. A coupling is the size of eQVzz/h, for the isotope's tabulated quadrupole moment Q (Stone, IAEA, INDC(NDS)-0833, 2021).", "Spin–orbit coupling is left out, which can move the gradients at and beside In. In our tests it moved some heavy elements' by next to nothing, and Bi's in Bi₂Se₃ by over half.", "The gradients are those of the magnetic state, whose order, uneven filling of the orbitals or slight distortion can give a site a gradient or an asymmetry that the structure's symmetry forbids. Where it makes a site's atoms differ, the largest is given. An NQR line leaves out the hyperfine field of that order, which would split it.", "The remaining notes are on the crystal's structure and ground state.", "r²SCAN can give a metal moments that are too large, or that the real one lacks, and can choose the wrong order.", "r²SCAN puts the magnetic metals Cr, Fe and Co too low in energy beside many of their compounds, so this crystal's energy above the hull may be too high."], "values": {"sites": {"Co": {"Vzz_1e21_V_per_m2": 4.97, "asymmetry": 0.0, "Vzz_axis": "along ⟨100⟩ (towards a neighbouring N)", "isotope": "59Co", "quadrupole_coupling_size_MHz": 50.5, "highest_NQR_line_MHz": 10.8}, "In": {"Vzz_1e21_V_per_m2": 0.0}, "N": {"Vzz_1e21_V_per_m2": 0.0}}}, "structure": {"cell": {"a": 3.821}, "sites": [["Co", "3c", 0, 0.5, 0.5], ["In", "1a", 0, 0, 0], ["N", "1b", 0.5, 0.5, 0.5]], "relaxed_in": "r²SCAN", "starting_structure": "a calculated one from the Materials Project"}, "ground_state": {"method": "r²SCAN", "program": "dft", "energy_above_hull_meV_per_atom": 41, "magnetic_order": "ferromagnetic"}, "notes_on_the_results": {"notes": ["By Löwdin's projections, Co's d orbitals hold 7.86 electrons, and dxy + dx²−y² − (dxz + dyz)/2 − dz² is +0.56, with z along the axis of Vzz. These counts move charge from anions to cations, so they compare only between sites with like neighbours, and to about 0.03 electron. A positive imbalance makes Vzz more positive, but uneven p orbitals, which aren't counted, often outweigh it."]}, "run_times": {"this_property": ["r²SCAN single point with electric field gradients, 2 runs (5 atoms, spin-polarised): 16 s (3,456 k-points) and 29 s (6,750 k-points) on 4 vCPUs (AMD EPYC).", "r²SCAN single point (5 atoms, 1,458 k-points, spin-polarised): 14 s on 4 vCPUs (AMD EPYC).", "Together these used 3.9 vCPU-minutes."]}}